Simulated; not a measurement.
{"formula": "BaCd2(PO4)2", "space_group": "R-3", "property": "band gap", "method": {"name": "HSE06, without phonons or spin–orbit coupling, but for the values that name the coupling", "program": "dft", "known_error": "In our tests on crystals other than halides to which it gave 4 to 6 eV, HSE06 missed 14 measured band gaps by 0.4 eV on average, nearly always too narrow, and 28 edges of absorption by as much, either way."}, "structure": {"cell": {"a": 5.151, "c": 22.318}, "sites": [["Ba", "3a", 0, 0, 0], ["Cd", "6c", 0, 0, 0.1831], ["P", "6c", 0, 0, 0.4174], ["O", "6c", 0, 0, 0.3498], ["O", "18f", 0.0283, 0.4064, 0.2255]], "relaxed_in": "r²SCAN", "starting_structure": "a calculated one, made by putting other elements into a structure from the Materials Project or the Crystallography Open Database and relaxing it with the learned potential PET-OMat"}, "values": {"band_gap_eV": 4.47, "gap_type": "direct", "valence_top_at": "Γ", "conduction_bottom_at": "Γ", "least_direct_gap_eV": 4.47, "band_gap_with_spin_orbit_eV": 4.45}, "ground_state": {"method": "r²SCAN", "program": "dft", "energy_above_hull_meV_per_atom": 17, "band_gap_eV": 3.33, "magnetic_order": "none"}, "notes_on_the_results": {"notes": ["The gap with spin–orbit coupling is HSE06's, less the 0.02 eV that the coupling takes from the gap in r²SCAN on this structure."]}, "run_times": {"this_property": ["HSE06 single point (13 atoms, 32 k-points): 8 s on 16 vCPUs (AMD EPYC 9R45).", "r²SCAN+SOC single point with band energies (13 atoms, 49 k-points, with a search for the band edges over many further k-points): 9 s on 16 vCPUs (AMD EPYC).", "Together these used 4.5 vCPU-minutes.", "Of these, the runs added for a study of the band edges with spin–orbit coupling (methods run: r²SCAN+SOC) used 2.4 vCPU-minutes.", "A calculation may also rest on runs that weren't added for it."]}}